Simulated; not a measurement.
{"formula": "MnSnMoO6", "space_group": "P4_2nm", "property": "band gap", "method": {"name": "HSE06, without phonons or spin–orbit coupling", "program": "dft", "known_error": "In our tests on 44 magnetic insulators of 3d metals, HSE06 missed the measured gap, mostly an edge of absorption, by 0.7 eV on average, and was usually too wide."}, "notes": ["The least direct gap is taken within one spin.", "HSE06's band edges were sought on its k-mesh, at points where the ground state's bands lie at or near their edges, and where its own levels pointed to a narrower gap. So a place that symmetry doesn't fix is usually taken from those bands, and is only rough.", "Spin–orbit coupling, which is left out, may change this gap.", "An atomic sphere holds only a third to three quarters of a 4d or 5d ion's spin.", "Coordinates of k are in the reciprocal axes of the conventional cell.", "The remaining notes are on the crystal's structure and ground state.", "The gap in r²SCAN+U may be too narrow, but a U on Mo or W can also open a gap in a crystal that is really a metal.", "r²SCAN+U can choose the wrong magnetic order, or give one to a crystal that really has none."], "caution": "Some of these results are doubtful; see the notes after them.", "structure": {"cell": {"a": 4.595, "c": 9.543}, "sites": [["Mn", "2a", 0, 0, 0], ["Sn", "2a", 0, 0, 0.3335], ["Mo", "2a", 0, 0, 0.6673], ["O", "4c", 0.1909, 0.1909, 0.8275], ["O", "4c", 0.2012, 0.2012, 0.5035], ["O", "4c", 0.2068, 0.2068, 0.1668]], "relaxed_in": "r²SCAN+U (U = 1.7 eV on Mn and 2.7 eV on Mo)", "starting_structure": "a calculated one from the Alexandria database"}, "values": {"band_gap_eV": 1.67, "gap_type": "indirect", "valence_top_at": "A", "conduction_bottom_at": "Γ", "least_direct_gap_eV": 1.76, "least_direct_gap_at": "near k = (0.39, 0.28, 0.5)", "band_gap_with_spin_orbit_eV": null, "sizes_of_the_largest_moments_within_atomic_spheres_μB": {"Mn": 3.44, "Mo": 0.53}}, "ground_state": {"method": "r²SCAN+U", "program": "dft", "energy_above_hull_meV_per_atom": 69, "band_gap_eV": 0.81, "band_gap_with_spin_orbit_eV": 0.81, "magnetic_order": "ferromagnetic"}, "notes_on_the_results": {"notes": ["Both edges belong to the majority spin.", "HSE06 can hold up moments and open a false gap in a compound of a 4d or 5d metal that is really a metal, as many ruthenates and molybdates are.", "HSE06 with spin–orbit coupling isn't set up here for magnets. The change that the coupling makes in r²SCAN+U would leave a gap of 1.67 eV, but what it does to this partly filled shell there needn't hold in HSE06."]}, "run_times": {"this_property": ["HSE06 single point with band energies (18 atoms, 75 k-points, bands at 10 k-points, spin-polarised): 1.8 min on 16 vCPUs (AMD EPYC)."]}}